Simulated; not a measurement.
{"formula": "Au7Zn2Al", "space_group": "C2/c", "property": "Mössbauer parameters", "of": {"nucleus": "197Au"}, "method": {"name": "r²SCAN", "program": "dft", "known_error": "Those of linear gold(I) were 11 to 38% too small, and those of square-planar gold(III) up to 1.9 mm/s off, most of all where the measured one is near zero."}, "notes": ["Spin–orbit coupling is left out, which can move the gradients at and beside Au. In our tests it moved some heavy elements' by next to nothing, and Bi's in Bi₂Se₃ by over half.", "Where the asymmetry is near 1, the signs and Vzz's axis say little."], "caution": "Some of these results are doubtful; see the notes after them.", "values": {"sites": {"Au1": {"isomer_shift_mm_per_s": null, "quadrupole_splitting_mm_per_s": -1.19, "Vzz_1e21_V_per_m2": -11.0, "asymmetry": 0.37, "Vzz_axis": "at 90° to its shortest bond (to Al)"}, "Au2": {"isomer_shift_mm_per_s": null, "quadrupole_splitting_mm_per_s": 0.55, "Vzz_1e21_V_per_m2": 4.71, "asymmetry": 0.8, "Vzz_axis": "at 90° to its shortest bond (to Al)"}, "Au3": {"isomer_shift_mm_per_s": null, "quadrupole_splitting_mm_per_s": 1.38, "Vzz_1e21_V_per_m2": 11.4, "asymmetry": 0.95, "Vzz_axis": "at 57° to its shortest bond (to Al)"}, "Au4": {"isomer_shift_mm_per_s": null, "quadrupole_splitting_mm_per_s": 0.84, "Vzz_1e21_V_per_m2": 7.16, "asymmetry": 0.82, "Vzz_axis": "at 49° to its shortest bond (to Al)"}}}, "structure": {"cell": {"a": 14.075, "b": 5.613, "c": 9.404, "beta": 116.35}, "sites": [["Au", "4e", 0, 0.1156, 0.25], ["Au", "8f", 0.0927, 0.3127, 0.569], ["Au", "8f", 0.1212, 0.185, 0.0222], ["Au", "8f", 0.1909, 0.4153, 0.3606], ["Zn", "8f", 0.2032, 0.051, 0.8227], ["Al", "4e", 0, 0.597, 0.25]], "relaxed_in": "r²SCAN", "starting_structure": "a calculated one from the Alexandria database"}, "ground_state": {"method": "r²SCAN", "program": "dft", "energy_above_hull_meV_per_atom": 12, "magnetic_order": "none"}, "notes_on_the_results": {"notes": ["The parameters are for atoms at rest. Velocities are for the γ ray of 77.3 keV. The splitting has the sign of eQVzz, for the ground level's tabulated quadrupole moment Q of +547 mb (Stone, IAEA, INDC(NDS)-0833, 2021). A site's number counts its element's sites in the structure's order.", "At Au1 the isomer shift comes out as +0.83 mm/s.", "At Au2 the isomer shift comes out as +0.71 mm/s.", "At Au2, a coarser mesh of k-points changes the quadrupole splitting by 0.03 mm/s.", "At Au3 the isomer shift comes out as +1.17 mm/s.", "At Au4 the isomer shift comes out as +1.17 mm/s.", "By Löwdin's projections in the DFT code, Au1's d orbitals hold 9.75 electrons, and dxy + dx²−y² − (dxz + dyz)/2 − dz² is −0.01, with z along the axis of Vzz; Au3's d orbitals hold 9.75 electrons, and dxy + dx²−y² − (dxz + dyz)/2 − dz² is −0.02, with z along the axis of Vzz; Au4's d orbitals hold 9.74 electrons, and dxy + dx²−y² − (dxz + dyz)/2 − dz² is 0.00, with z along the axis of Vzz. These counts move charge from anions to cations, so they compare only between sites with like neighbours, and to about 0.03 electron. A positive imbalance makes Vzz more positive, but uneven p orbitals, which aren't counted, often outweigh it.", "The isomer shift is against a source in Pt, from the density at the nucleus by a straight line that is fitted to the measured shifts of 12 sites. It misses those by nearly a fifth of their range, so the shift isn't given as a value."]}, "run_times": {"this_property": ["r²SCAN single point with electric field gradients (20 atoms, 672 k-points): 65 s on 16 vCPUs (Intel Xeon).", "r²SCAN single point with electric field gradients on a coarser k-mesh as a check (20 atoms, 288 k-points): 81 s on 16 vCPUs (Intel Xeon).", "r²SCAN single point (20 atoms, 288 k-points): 48 s on 16 vCPUs (Intel Xeon).", "Together these used 52 vCPU-minutes."]}}